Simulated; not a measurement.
{"formula": "Pd2Al", "space_group": "Pnma", "property": "relaxed structure and ground state", "method": {"name": "OFR2", "program": "VASP 6.6.1", "in_general": "The crystal is relaxed with density functional theory in VASP, a plane-wave PAW code, using OFR2, a meta-GGA functional that takes the density's Laplacian in place of the orbitals' kinetic energy, with spin. DFT starts from a learned potential's guess (PET-MAD or PET-OMat) where that lies near the starting structure, and from the starting structure too where the guess goes far. A few collinear magnetic orders are tried wherever a moment survives, and the relaxation keeps the starting symmetry unless such an order lowers it. All this is at 0 K, for perfectly ordered crystals, without zero-point energy, spin–orbit coupling, a Hubbard U or long-range dispersion forces. VASP gives the energies, forces and stresses, and our own optimiser moves the atoms and the cell, with the stress corrected for the finite cutoff. In our tests 14 of 17 magnets with up to four atoms gave a result, for 4 to 38 core-hours each, and most larger ones hadn't after three hours on 16 CPUs. Its stress missed its energy's slope by enough to move the volumes of elemental H, Mn and Fe by 4 to 5%, and its forces on Zr were noisy by up to 0.08 eV/Å. Two elements that it doesn't take here converged in it to energies that seem too low by over 0.1 eV per atom, and a compound could do the same.", "caveats": ["In our tests this functional took one or more elements, which it isn't run on, to energies that seem too low by over 0.1 eV per atom. A compound could do the same."]}, "values": {"volume_Å3_per_atom": 14.17, "density_g_per_cm3": 9.37, "formation_energy_eV_per_atom": -0.812, "band_gap_eV": 0.0, "magnetic_order": "none"}, "structure": {"cell": {"a": 5.396, "b": 4.051, "c": 7.781}, "sites": [["Pd", "4c", 0.0426, 0.25, 0.2121], ["Pd", "4c", 0.1654, 0.25, 0.5665], ["Al", "4c", 0.195, 0.25, 0.8947]], "relaxed_in": "OFR2", "starting_structure": "a calculated one from the Materials Project", "before_relaxation": {"space_group": "Pnma", "cell": {"a": 5.42, "b": 4.072, "c": 7.813}, "sites": [["Pd", "4c", 0.0426, 0.25, 0.2118], ["Pd", "4c", 0.1658, 0.25, 0.5661], ["Al", "4c", 0.1946, 0.25, 0.8949]]}}, "notes_on_the_results": {"notes": ["Relaxed Pd₂Al: space group Pnma, 12 atoms in the primitive cell, 14.17 Å³ per atom, 9.37 g/cm³", "Neighbours: Pd1 has 5 Al (2 at 2.54, 1 at 2.60 and 2 at 2.85 Å) and 8 Pd at 2.76 to 2.97 Å. Pd2 has 5 Al (2 at 2.54, 2 at 2.56 and 1 at 2.87 Å) and 8 Pd at 2.81 to 2.97 Å. Al has 10 Pd at 2.54 to 2.87 Å. The shortest Al–Al distance is 3.35 Å.", "Formation energy: −0.812 eV per atom, from fcc Pd (space group Fm-3m, ferromagnetic in OFR2, unlike the real metal) and fcc Al (space group Fm-3m).", "Magnetism: no moments. No lower state came from starting with parallel spins.", "Band gap (OFR2): none, so it is a metal. The density of states at the Fermi level, averaged over about 0.1 eV, is 0.40 per eV per atom."]}, "run_times": {"this_calculation": ["VASP, OFR2 single point, 2 runs (12 atoms, light settings): 4.0 min (36 k-points, spin-polarised) and 4.9 min (140 k-points) on 4 vCPUs (AMD EPYC).", "VASP, OFR2 single point, 2 runs (12 atoms): 2.6 min (280 k-points) and 3.9 min (140 k-points, spin-polarised, light settings) on 16 vCPUs.", "The learned potential PET-OMat, finite-difference Hessian to precondition DFT's relaxation (12 atoms): 11 s on 4 vCPUs (AMD EPYC).", "VASP, OFR2 relaxation (12 atoms, 120 k-points, 3 steps): 3.8 min on 16 vCPUs (Intel Xeon).", "VASP, OFR2 single point with band energies (12 atoms, 280 k-points, bands at 150 k-points): 8.6 min on 16 vCPUs (AMD EPYC).", "Together these used 5.6 vCPU-hours."]}}